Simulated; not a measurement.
{"reaction": "Ir(allyl)(CO)2 → Ir(allyl)(CO) + CO", "what": "Loss of CO from (allyl)dicarbonyliridium as a neutral molecule, in the gas", "ligands": {"allyl": "allyl", "CO": "carbonyl"}, "about": "Each species is calculated as one uncharged molecule in vacuum, in its lowest form found, whatever its form in a real solid, liquid or vapour. Molecules are chosen to fill series, and some have never been made.", "series": ["Loss of CO from Ir(CO)2Z as a neutral molecule, in the gas"], "method": {"program": "The DFT code, in Gaussian basis sets, with all electrons and scalar relativity (X2C).", "structures": "Shapes, conformers and spins were searched with the learned potential OrbMol-v2. The lowest few of each spin were then relaxed in PBE0-D3(BJ), which also gave the harmonic vibrations. That used x2c-TZVPPall on C and H, and the energies' basis on other atoms.", "energies": "Single points on those structures, each with a search for lower electronic states, in x2c-TZVPPall (quadruple zeta from K on) with added diffuse functions, and with no counterpoise correction. Open shells are unrestricted, and so is a singlet where that lowers it. Each species has the spin that is lowest in ωB97M-V, which is the main method. ωB97M(2) is a double hybrid. Its second-order term can fail badly for a partly filled d shell, above all in the first row.", "CCSD(T)": "On restricted Hartree–Fock orbitals, in x2c-TZVPPall, plus MP2's change on going to x2c-QZVPPall with added diffuse functions. Hf to Hg instead have cc-pwCVTZ-PP and cc-pwCVQZ-PP, with core potentials. The valence is correlated, with any shells just under it, and the rest is frozen. It isn't extrapolated to a complete basis.", "thermal_terms": "An ideal gas at 1 bar, of rigid rotors with PBE0-D3(BJ)'s unscaled harmonic vibrations. The entropy of modes under about 100 cm⁻¹ is damped by Grimme's formula. Only one conformer counts, so entropies and free energies of floppy molecules are rough. All the methods share these terms, and the spin–orbit shift.", "charges_and_bond_orders": "Intrinsic charges and spin populations come from the DFT code's own form of intrinsic atomic orbitals, and bond orders are Wiberg–Mayer indices in similar orbitals.", "spin_orbit_coupling": "Its shift is that of self-consistent two-component PBE0, in a triple-zeta basis with spin–orbit core potentials on heavy atoms. A light degenerate radical has its first-order lowering instead, and a free F, Cl or Br atom has its hydride's shift plus that lowering (an atom's from the DFT code's built-in PBE atom)."}, "check_against_measurements": "This reaction counts as unchecked, as the check had too few cases like it. On 25 measured binding enthalpies of neutral ligands (mostly CO on transition metals, and amines and ethers on group 13), ωB97M-V is off by a mean of 13 kJ/mol (12%), and misses the marks that were set beforehand.", "check_of_the_search": "Of 139 random reactions that were searched again, with 2.5 times the effort and other random starts, 0 of 263 species and 2 of 32 saddles came out over 4 kJ/mol lower. The largest fall in a barrier was 41 kJ/mol (13%). The reaction enthalpies moved by a mean of 0.1 kJ/mol (0.04%). That leaves out 1 whose repeat hadn't ended.", "products_less_reactants": {"enthalpy_at_298_K_kJ_per_mol": {"ωB97M-V": 236.6, "PBE0-D3(BJ)": 259.5, "r²SCAN-D4": 268.9, "ωB97M(2)": 247.7, "CCSD(T)": 233.0}, "agreement": "The 5 values agree on its sign. They span 36 kJ/mol, or 15% of ωB97M-V's.", "its_parts_kJ_per_mol": {"ωB97M-V electronic energy": 245.5, "spin–orbit shift": -1.6, "PBE0-D3(BJ) zero-point energy": -10.1, "heating to 298 K": 2.9}, "PBE0-D3(BJ)_entropy_at_298_K_J_per_mol_K": 159, "ωB97M-V_Gibbs_energy_at_1_bar_kJ_per_mol": {"298 K": 189, "500 K": 156, "700 K": 124}, "D3(BJ)_dispersion's_part_of_PBE0's_value_kJ_per_mol": 7.4}, "the_broken_bond_in_PBE0-D3(BJ)": {"ligand": "CO", "distances_Å": {"Ir–C": 1.863}, "bond_order": 1.05, "relaxed_force_constant_N_per_m": 384, "ligand's_intrinsic_charge_e": -0.07, "ligand's_Bader_charge_e": -0.16, "electronic_energy_to_part_the_unrelaxed_fragments_kJ_per_mol": 293, "their_relaxation_afterwards_kJ_per_mol": {"the rest": -22, "the ligand": -2}}, "ceilings_on_the_rate": {"method": "A rough ceiling, as no path was searched: the equilibrium constant, times the rate at which the two products would rejoin if every collision of hard spheres 5 Å across did so, and at most kT/h. A barrier to rejoining, a change of spin or the need to line up makes the real rate lower, perhaps by powers of ten. It's the forward rate alone, in the high-pressure limit, so a small molecule at a reactor's pressure can be far slower, and a surface far faster. The rates aren't checked against measurements, and an error of 10 kJ/mol changes one 8-fold at 300 °C. The methods share their entropies, whose error can be tenfold too, and isn't in the spread.", "200 °C": {"log10_of_the_rate_per_s": {"ωB97M-V": -7.8, "PBE0-D3(BJ)": -10.4, "r²SCAN-D4": -11.4, "ωB97M(2)": -9.1, "CCSD(T)": -7.4}, "spread_across_methods_in_powers_of_ten": 4.0, "in_ωB97M-V": {"set_by": "the products' parting", "ΔH_kJ_per_mol": 235, "log10_of_the_prefactor_of_exp(−ΔH/RT)_per_s": 18.2}}, "300 °C": {"log10_of_the_rate_per_s": {"ωB97M-V": -3.3, "PBE0-D3(BJ)": -5.4, "r²SCAN-D4": -6.3, "ωB97M(2)": -4.3, "CCSD(T)": -3.0}, "spread_across_methods_in_powers_of_ten": 3.3, "in_ωB97M-V": {"set_by": "the products' parting", "ΔH_kJ_per_mol": 235, "log10_of_the_prefactor_of_exp(−ΔH/RT)_per_s": 18.1}}, "400 °C": {"log10_of_the_rate_per_s": {"ωB97M-V": -0.1, "PBE0-D3(BJ)": -1.9, "r²SCAN-D4": -2.6, "ωB97M(2)": -1.0, "CCSD(T)": 0.2}, "spread_across_methods_in_powers_of_ten": 2.8, "in_ωB97M-V": {"set_by": "the products' parting", "ΔH_kJ_per_mol": 234, "log10_of_the_prefactor_of_exp(−ΔH/RT)_per_s": 18.0}}}, "species": [{"species": "Ir(allyl)(CO)2", "name": "(allyl)dicarbonyliridium", "formula": "C5H5IrO2", "spin": "singlet", "spins_tried": ["singlet", "triplet"], "starts_relaxed": {"by the learned potential": 30, "by DFT, until clearly higher": 4}, "in_PBE0-D3(BJ)": {"bonds_to_the_centre": [{"ligand": "allyl", "count": 1, "binds": "by 3 of its 3 possible donor atoms", "distances_Å": {"Ir–C": [2.176, 2.191, 2.191]}, "sum_of_those_bonds'_orders": 1.04, "ligand's_intrinsic_charge_e": -0.28}, {"ligand": "CO", "count": 2, "distances_Å": {"Ir–C": 1.863}, "bond_order": 1.05, "relaxed_force_constant_N_per_m": 384, "ligand's_intrinsic_charge_e": -0.07}], "angles_degrees": {"C–Ir–C": [95], "C–Ir–allyl": [132]}, "centre's_charge_e": {"intrinsic": 0.42, "Bader": 0.48}, "dipole_moment_D": 2.84, "highest_filled_level_eV": -6.72, "orbital_gap_eV": 4.78, "zero_point_energy_kJ_per_mol": 231.5, "entropy_at_298_K_J_per_mol_K": 391, "strongest_harmonic_infrared_bands_[cm⁻¹,km/mol]": [[493, 14], [526, 55], [595, 55], [2096, 1144], [2155, 780]], "atoms_Å": "Ir 0.000 0.000 0.000; C 1.249 -0.880 1.571; C 2.017 -0.712 0.401; C 1.590 -1.265 -0.822; H 1.524 -0.328 2.460; H 0.727 -1.817 1.746; H 2.774 0.066 0.384; H 1.094 -2.232 -0.835; H 2.120 -1.001 -1.727; C -1.212 0.899 1.093; O -1.943 1.449 1.777; C -0.829 0.465 -1.603; O -1.321 0.746 -2.594"}}, {"species": "Ir(allyl)(CO)", "name": "(allyl)(carbonyl)iridium", "formula": "C4H5IrO", "spin": "singlet", "spins_tried": ["singlet", "triplet"], "starts_relaxed": {"by the learned potential": 46, "by DFT, until clearly higher": 2}, "in_PBE0-D3(BJ)": {"bonds_to_the_centre": [{"ligand": "allyl", "count": 1, "binds": "by 3 of its 3 possible donor atoms", "distances_Å": {"Ir–C": [2.039, 2.104, 2.203]}, "sum_of_those_bonds'_orders": 1.64, "ligand's_intrinsic_charge_e": -0.16}, {"ligand": "CO", "count": 1, "distances_Å": {"Ir–C": 1.843}, "bond_order": 1.19, "relaxed_force_constant_N_per_m": 390, "ligand's_intrinsic_charge_e": -0.12}], "angles_degrees": {"C–Ir–allyl": [134]}, "centre's_charge_e": {"intrinsic": 0.29, "Bader": 0.33}, "dipole_moment_D": 2.44, "highest_filled_level_eV": -6.06, "orbital_gap_eV": 3.54, "zero_point_energy_kJ_per_mol": 208.0, "entropy_at_298_K_J_per_mol_K": 353, "strongest_harmonic_infrared_bands_[cm⁻¹,km/mol]": [[331, 21], [481, 21], [544, 30], [1530, 20], [2089, 1125]], "atoms_Å": "Ir 0.000 0.000 0.000; C 1.382 0.668 -1.342; C 2.078 0.296 -0.135; C 1.927 -1.026 0.296; H 1.358 1.721 -1.601; H 1.417 0.004 -2.205; H 2.506 1.052 0.515; H 2.273 -1.305 1.284; H 1.846 -1.832 -0.428; C -1.393 1.106 -0.484; O -2.183 1.869 -0.819"}}, {"species": "CO", "name": "carbon monoxide", "formula": "CO", "smiles": "[C-]#[O+]", "spin": "singlet"}], "run_times": ["search over shapes, conformers and spins, with the learned potential OrbMol-v2, 3 runs (2 to 13 atoms): 11 to 84 s each on 4 vCPUs (AMD EPYC, Intel Xeon).", "PBE0-D3(BJ) relaxations and vibrations, in the DFT code, 2 runs (11 to 13 atoms): 219 to 423 s each on 8 vCPUs (AMD EPYC).", "single points in four functionals, with PBE0's charges and bond orders, in the DFT code, 2 runs (11 to 13 atoms): 111 to 260 s each on 8 vCPUs (AMD EPYC).", "PBE0-D3(BJ) relaxations and vibrations, in the DFT code (2 atoms): 6 s on 4 vCPUs (AMD EPYC).", "single points in four functionals, with PBE0's charges and bond orders, in the DFT code (2 atoms): 9 s on 4 vCPUs (AMD EPYC).", "PBE0 single points without and with spin–orbit coupling, in the DFT code, 3 runs (2 to 13 atoms): 3 to 13 s each on 4 vCPUs (AMD EPYC).", "CCSD(T) in a triple-zeta basis, and MP2 in a quadruple-zeta one, in the DFT code, 2 runs (11 to 13 atoms): 74 to 223 s each on 16 vCPUs (AMD EPYC).", "CCSD(T) in a triple-zeta basis, and MP2 in a quadruple-zeta one, in the DFT code (2 atoms): 3 s on 4 vCPUs (AMD EPYC).", "PBE0-D3(BJ) single points of the two unrelaxed fragments, in the DFT code (11 atoms): 26 s on 4 vCPUs (AMD EPYC)."]}